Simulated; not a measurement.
{"formula": "SrZnSb", "space_group": "C2/m", "property": "band gap under pressure", "method": {"name": "r²SCAN+rVV10, from cells of slightly less and more volume with the shape and atoms relaxed, at 0 K", "program": "dft", "known_error": "In our tests of r²SCAN on nine mostly stiff crystals without moments, the gap's dE/d ln V was on average 1.0 eV from the measured one and its dE/dP 7 meV per GPa, though a soft crystal's error per GPa can be many times that."}, "notes": ["The slopes leave out spin–orbit coupling, which can change them.", "The remaining notes are on the crystal's structure and ground state.", "Without spin–orbit coupling, a narrow gap in r²SCAN+rVV10 of a compound of Sb, Te, Hg or Tl can be too wide as well as too narrow."], "caution": "Some of these results are doubtful; see the notes after them.", "structure": {"cell": {"a": 11.036, "b": 4.645, "c": 6.903, "beta": 99.2}, "sites": [["Sr", "4i", 0.122, 0, 0.2694], ["Zn", "4i", 0.3976, 0, 0.0644], ["Sb", "4i", 0.1731, 0, 0.7631]], "relaxed_in": "r²SCAN+rVV10", "starting_structure": "a calculated one from the Alexandria database"}, "values": {"gap_slope_with_pressure_meV_per_GPa": -5.1, "gap_slope_with_log_volume_eV": 0.22, "least_direct_gap_slope_with_log_volume_eV": -0.35, "hydrostatic_bulk_modulus_GPa": 42.1}, "ground_state": {"method": "r²SCAN+rVV10", "program": "dft", "energy_above_hull_meV_per_atom": 90, "band_gap_eV": 0.54, "band_gap_with_spin_orbit_eV": 0.53, "magnetic_order": "none"}, "notes_on_the_results": {"notes": ["With 2% less and more volume (steps of 0.02 in ln V), and the shape and atoms relaxed, the pressure changes by +0.88 and −0.80 GPa, which is a bulk modulus of 42.1 GPa. Each 1% of volume changes a by 0.23%, b by 0.36% and c by 0.39%, and the angles too.", "The r²SCAN+rVV10 gap changes by −3 meV when squeezed and by +5 meV when stretched, so dE/d ln V is 0.22 eV and dE/dP is −5.1 meV per GPa.", "The least direct gap changes by +6 meV when squeezed and by −8 meV when stretched, so its dE/d ln V is −0.35 eV and its dE/dP is 8.2 meV per GPa.", "A slope of under 1 eV in the volume is within the method's error, so even its sign is unsure."]}, "run_times": {"this_property": ["r²SCAN+rVV10 relaxation in a fixed cell, 7 runs (6 atoms, 240 k-points): from 9 s (1 step) to 16 s (4 steps) on 16 vCPUs, summing to 96 s.", "r²SCAN+rVV10 single point with band energies, 3 runs (6 atoms, 162 k-points): from 14 s (bands at 59 k-points) to 14 s (bands at 68 k-points) on 4 vCPUs (AMD EPYC), summing to 42 s.", "Together these used 28 vCPU-minutes."]}}